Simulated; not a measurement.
{"formula": "Ag2HgPdCl6", "space_group": "P-1", "property": "relaxed structure and formation energy", "method": {"name": "r²SCAN+rVV10", "program": "dft"}, "notes": ["The values with spin–orbit coupling rest on a further run, with no atom moved. All the others leave it out.", "The hull is built from a list of measured and predicted phases of these elements, in the same method. Most of those were relaxed by a learned potential and then loosely by DFT, which in a few left the potential's cell as it was.", "In our tests the cohesive energies of 22 transition metals missed by 0.4 eV per atom on average, and a compound carries its elements' errors in proportion.", "A label such as Cl1 counts that element's sites, in the structure's order.", "Our list of phases has no other structure of this formula, so none was compared.", "r²SCAN+rVV10 puts Cu's and Ag's filled d levels too high, so such a compound's gap is typically 1 to 2 eV too narrow, and can close."], "caution": "Some of these results are doubtful; see the notes after them.", "values": {"formation_energy_eV_per_atom": -0.7, "energy_above_hull_meV_per_atom": 37, "cohesive_energy_eV_per_atom": 2.64, "band_gap_eV": 1.7, "gap_is_direct": false, "least_direct_gap_eV": 1.78, "density_g_per_cm3": 5.16, "volume_Å3_per_atom": 23.65, "magnetic_order": "none", "formation_energy_with_spin_orbit_eV_per_atom": -0.696, "band_gap_with_spin_orbit_eV": 1.67, "least_direct_gap_with_spin_orbit_eV": 1.74, "dimensions_of_bonding": 3, "is_polar": false, "nearest_neighbours_Å": {"Pd–Cl": 2.3, "Hg–Cl": 2.36, "Ag–Cl": 2.58}, "neighbours": {"Ag": "5 Cl at 2.58 to 3.00 Å, 1 Pd at 3.02 Å and 2 Ag at 3.03 and 3.13 Å [2 more Cl at 3.56 to 3.64 Å]", "Hg": "6 Cl (2 at 2.36, 2 at 2.92 and 2 at 3.19 Å, the nearest two 180° apart) [2 more Cl at 3.82 Å]", "Pd": "4 Cl (2 at 2.30 and 2 at 2.32 Å) and 2 Ag at 3.02 Å [PdCl₄ square]", "Cl1": "1 Hg at 2.36 Å and 2 Ag at 2.58 and 2.88 Å", "Cl2": "1 Pd at 2.30 Å, 1 Ag at 2.61 Å (Pd–Cl–Ag 103°) and 1 Hg at 2.92 Å", "Cl3": "1 Pd at 2.32 Å, 2 Ag at 2.68 and 3.00 Å and 1 Hg at 3.19 Å"}, "shortest_distances_of_other_pairs_Å": {"Ag–Hg": 3.84}, "lowest_mixture_of_other_formulas": [{"formula": "AgCl", "space_group": "Fm-3m", "share_of_atoms": 0.4, "formation_energy_eV_per_atom": -0.673, "structure_is_from": "the Materials Project"}, {"formula": "HgCl2", "space_group": "Pnma", "share_of_atoms": 0.3, "formation_energy_eV_per_atom": -0.845, "structure_is_from": "the Materials Project"}, {"formula": "PdCl2", "space_group": "P2_1/c", "share_of_atoms": 0.3, "formation_energy_eV_per_atom": -0.712, "structure_is_from": "the Materials Project"}], "energy_above_that_mixture_meV_per_atom": 37}, "structure": {"cell": {"a": 6.088, "b": 6.157, "c": 7.492, "alpha": 67.93, "beta": 82.25, "gamma": 65.37}, "sites": [["Ag", "2i", 0.2306, 0.5314, 0.5118], ["Hg", "1a", 0, 0, 0], ["Pd", "1f", 0.5, 0, 0.5], ["Cl", "2i", 0.1009, 0.5635, 0.1863], ["Cl", "2i", 0.2371, 0.8271, 0.6833], ["Cl", "2i", 0.4428, 0.8966, 0.2477]], "relaxed_in": "r²SCAN+rVV10", "before_relaxation": {"source": "a calculated one from the Alexandria database", "space_group": "P-1", "cell": {"a": 6.658, "b": 6.948, "c": 7.192, "alpha": 63.76, "beta": 88.4, "gamma": 69.51}, "sites": [["Ag", "2i", 0.2798, 0.5235, 0.5959], ["Hg", "1a", 0, 0, 0], ["Pd", "1f", 0.5, 0, 0.5], ["Cl", "2i", 0.0668, 0.603, 0.2306], ["Cl", "2i", 0.2856, 0.8177, 0.7147], ["Cl", "2i", 0.4325, 0.8894, 0.2551]]}}, "notes_on_the_results": {"notes": ["DFT reaches this structure both by itself and after a learned potential has taken the relaxation's first steps. No distortion of lower symmetry was looked for, except any that an order of spins or orbitals brings, so the crystal may be unstable against one.", "The crystal's relaxation moved far from the starting structure.", "Through its 5 Cl, Ag shares edges with 2 Ag, 1 Hg and 1 Pd, and corners with 3 Hg and 1 Pd. Through its 6 Cl, Hg shares edges with 2 Ag, and corners with 6 Ag and 4 Pd. Through its 4 Cl, Pd shares edges with 2 Ag, and corners with 2 Ag and 4 Hg.", "The formation energy is relative to fcc Ag, solid Hg, fcc Pd (ferromagnetic in r²SCAN+rVV10, unlike the real metal; the moments lower that metal by about 10 meV per Pd atom) and Cl₂ molecules.", "No moments survive from a start with parallel spins.", "The band gap is indirect, from Γ to a point near k = (0.42, 0.2, −0.14). The least direct gap lies at a point near k = (0.29, 0.1, 0.38). Here k is in the reciprocal axes of the conventional cell."], "on_the_method": {"known_error": "On compounds with a large volume per atom in our tests, it missed measured formation enthalpies by 0.06 eV per atom and volumes by 1.7% on average. Its competing phases and elements may have used any of our builds. Put on one zero, their energies agreed within 0.13 meV per atom in nine of ten, but about one magnetic run in fifty ended in another state."}}, "run_times": {"relaxation_and_ground_state": ["The learned potential PET-MAD, first guess at the structure, which DFT may not use (10 atoms): 25 s on 4 vCPUs (Intel Xeon).", "r²SCAN+rVV10 single point, 2 runs (10 atoms): 8 s (48 k-points, spin-polarised) and 9 s (180 k-points) on 16 vCPUs (Intel Xeon).", "r²SCAN+rVV10 single point, 2 runs (10 atoms, 36 k-points): 9 s and 16 s (spin-polarised) on 4 vCPUs (Intel Xeon).", "r²SCAN+rVV10 relaxation, 6 runs (10 atoms): from 5 s (36 k-points, 2 steps) to 28 s (48 k-points, 17 steps) on 16 vCPUs (Intel Xeon), summing to 85 s.", "r²SCAN+rVV10 single point with band energies, 3 runs (10 atoms, 48 k-points): from 8 s (bands at 84 k-points) to 9 s (bands at 180 k-points) on 16 vCPUs (Intel Xeon), summing to 25 s.", "r²SCAN+rVV10+SOC single point with band energies (10 atoms, 36 k-points, bands at 14 k-points): 8 s on 16 vCPUs (Intel Xeon).", "Together these used 39 vCPU-minutes."]}}